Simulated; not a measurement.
{"formula": "RbKHgCl4", "space_group": "P2_1/m", "property": "effective masses", "method": {"name": "r²SCAN+rVV10 without spin–orbit coupling or phonons, as the bare bands' conductivity masses, averaged over each edge's carriers at 300 K", "program": "The DFT code and BoltzTraP2 26.3.1", "known_error": "In our tests against HSE06 with spin–orbit coupling, r²SCAN's mean masses were 8% off for the electrons of 12 semiconductors and 13% off for the holes of nine, which were mostly too light."}, "notes": ["A carrier's mass is the harmonic mean over directions.", "The distance to the next band is the least at one k-point, among the states within 0.1 eV of the edge.", "Values are capped at 50 mₑ. A heavier mass is only rough, and the interpolation's noise can make it far too light.", "The remaining notes are on the crystal's structure and ground state.", "The gap of a halide in r²SCAN+rVV10 is typically 25 to 35% too narrow, by our tests."], "structure": {"cell": {"a": 7.284, "b": 7.045, "c": 8.851, "beta": 107.7}, "sites": [["Rb", "2e", 0.2449, 0.25, 0.0556], ["K", "2e", 0.2228, 0.25, 0.5602], ["Hg", "2e", 0.7572, 0.25, 0.6821], ["Cl", "2e", 0.5547, 0.25, 0.4016], ["Cl", "2e", 0.5774, 0.25, 0.8795], ["Cl", "4f", -0.007, 0.0112, 0.2576]], "relaxed_in": "r²SCAN+rVV10", "starting_structure": "a calculated one from the Alexandria database"}, "values": {"electron_mass_mₑ": 0.7, "electron_masses_by_direction_mₑ": {"along b": 0.61, "at 7° from c": 0.71, "at 7° from the normal to the bc plane": 0.83}, "electron_density_of_states_mass_mₑ": 0.68, "effective_density_of_conduction_states_at_300_K_per_cm3": 1.4e+19, "conduction_bottom_at": "Γ", "distance_to_the_next_conduction_band_eV": 0.6, "hole_mass_mₑ": 1.6, "hole_masses_by_direction_mₑ": {"along b": 0.54, "at 3° from the normal to the ab plane": "over 50", "at 3° from a": "over 50"}, "hole_density_of_states_mass_mₑ": 7.7, "effective_density_of_valence_states_at_300_K_per_cm3": 5.3e+20, "valence_top_at": "Γ", "distance_to_the_next_valence_band_eV": 0.0}, "ground_state": {"method": "r²SCAN+rVV10", "program": "dft", "energy_above_hull_meV_per_atom": 42, "magnetic_order": "none"}, "notes_on_the_results": {"notes": ["Holes, whose edge lies at Γ: 0.54 mₑ along b, 85 at 3° from the normal to the ab plane and 200 at 3° from a, with a harmonic mean of 1.61. Their density-of-states mass, with all bands and valleys, is 7.67 mₑ. At the edge's own wavevector, the next band lies 0.04 eV lower. Among the states within 0.1 eV of the edge, that vertical distance falls to zero."]}, "run_times": {"this_property": ["r²SCAN+rVV10 single point with band energies, 5 runs (14 atoms, 24 k-points): from 10 s (bands at 40 k-points) to 34 s (bands at 320 k-points) on 16 vCPUs (Intel Xeon), summing to 1.9 min.", "r²SCAN+rVV10 single point with band energies (14 atoms, 24 k-points, bands at 1 k-point): 22 s on 4 vCPUs (Intel Xeon).", "BoltzTraP2, band interpolation and Boltzmann transport (14 atoms, 5 bands, 474 irreducible k-points): 3 s on 4 vCPUs (AMD EPYC).", "Together these used 33 vCPU-minutes."]}}